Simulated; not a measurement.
{"step": "Al(dmap)* → Al* + dmap*", "abbreviations": {"dmap": "1-dimethylamino-2-propoxide, C5H12NO"}, "face": "η₂-CuAl(001)", "about": "Part of a network of reactions for the thermal atomic layer deposition of CuAl on itself. The slab was cut from the crystal at rev-vdW-DF2's lattice (a = 12.064, b = 4.085, c = 6.914 Å), and is 11.3 Å thick, with its lowest 70% of atoms held and Al and Cu outermost. That cell is monoclinic, with β = 124.9°. In rev-vdW-DF2 it had the lowest surface energy of 43 endings of 6 low-index faces that aren't polar, each in its smallest cell, at chemical potentials midway between those of the film's equilibria with its two neighbouring solids. In rev-vdW-DF2's tests of this slab with Cl, CO and an adatom, a finer k-mesh than the energies' moved an energy of adsorption by up to 0.02 eV (1.6%), a wider cell (where the site was the same) by 0.01 eV (1.1%), and more held layers by 0.05 eV (3.6%), where the percentages are of those energies' mean size. The film is taken to be this form of the crystal, though it may grow in another, or be amorphous.", "method": "Plane-wave PAW DFT in our DFT code. rev-vdW-DF2 made the structures and vibrations, from starts that learned potentials proposed, and r²SCAN+rVV10, optB88-vdW and RPBE are single points on those structures. optB88-vdW is close kin to rev-vdW-DF2, so their agreement shows little, and RPBE has no dispersion, so it binds large fragments too weakly. A star marks what is adsorbed. Each fragment is alone in its cell on a clean face, where a film that grows is crowded and rough. Energies are electronic, with no zero-point energy unless they say so. The slab is Al60Cu55, with its lowest 80 atoms held, in a cell of 1.23 nm² by 30 Å, with a dipole correction. Its k-mesh is 2×2 shifted for structures and 3×3 shifted for energies, which are extrapolated from a Gaussian smearing of 0.2 eV. Each energy had a search for lower electronic states. rev-vdW-DF2's also tested for a magnet, and the other methods have spin only where it found one. Wavenumbers are with the slab held still, so by the reduced mass the stretch of a bond to one of its atoms is too low, by up to about half where that atom is much the lighter. Reactants and products are each at their lowest found, and apart, from runs that aren't among those timed here. Atoms count as bonded within 1.22 times the sum of their covalent radii plus 0.1 Å, and hollows of different stacking aren't told apart.", "search": "The learned potential PET-MAD began 32 scans, and refined the lowest, which it also tried at 24 other places. Another learned potential climbed from 32 copies of the lowest tops. DFT tried 2 of the lowest paths, and a lower one may exist. Moves between sites and conformers are taken to be faster than the step. One calculator jumped between all these structures, which is the likely cause of any warning on its trajectory's energy.", "known_errors": ["Against 15 barriers of small molecules on Ru, Rh, Ir and NiAl, derived from measurements (three are those of functionals that match molecular beams, one of them RPBE), the mean absolute error was 0.41 eV (46% of the mean size) in rev-vdW-DF2, 0.50 (55%) in r²SCAN+rVV10, 0.35 (39%) in optB88-vdW and 0.16 (18%) in RPBE. On average rev-vdW-DF2 put the 7 from the gas 0.56 eV (77%) too low, the 5 splittings on the surface 0.29 eV (31%) too low and the 3 recombinations 0.28 eV (22%) too high. In rev-vdW-DF2, 29 differences between them of over 0.2 eV (0.87 on average) were 58% off, and 86% had the right sign. So rev-vdW-DF2 missed our pass mark (0.2 eV and 25%, with differences under 50% off and 85% right in sign). RPBE met it. Trends between faces are barely tested. No measured case had a halogen, a precursor or a large ligand, or was on Mo or a silicide.", "In all 26 whole reactions that were checked against tabulated enthalpies (of metal halides, carbonyls and RuO₄), all four methods put the way from the gaseous precursor to the film too far uphill, by a mean 1.6 to 1.9 eV a molecule (47% to 57% of the mean size). Their spread doesn't show this error, and how it's shared among the steps is unknown.", "A random 162 steps were searched again on PET-MAD alone, about three times as hard and from another seed. In rev-vdW-DF2 its top was over 0.1 eV lower (about 14% of a typical barrier) in 24, and that much higher in 11. Only 10 of the lower ones were converged saddles that lead to the products, and those were at most 0.5 eV lower.", "As a test of the program alone, VASP made r²SCAN+rVV10 single points on the same structures for 1099 steps of smaller fragments without spin. Its barriers differed from our DFT code's by a mean 0.004 eV (0.6% of their mean size), and by at most 0.03."], "outcome": "The top is a saddle that was converged on DFT's forces, with a negative curvature along its mode. DFT relaxations from its two sides gave the structures before and after it. Those could stop at 0.05 eV/Å, so either may be a shelf and no true minimum. It's the highest point of a path of several stages, not all of which DFT followed.", "top_above_the_reactants_eV": {"rev-vdW-DF2": 1.29, "r²SCAN+rVV10": 1.66, "optB88-vdW": 1.23, "RPBE": 1.23, "range": "0.43 eV, 32% of their mean size (0.43 eV without RPBE)"}, "reaction_energy_eV": {"rev-vdW-DF2": 0.28, "r²SCAN+rVV10": 0.56, "optB88-vdW": 0.2, "RPBE": 0.45, "range": "0.36 eV, 97% of their mean size (0.36 eV without RPBE)", "signs": "agree"}, "rates": {"about": "By transition-state theory, at kT/h over the highest in free energy of the top and the two sides, with no tunnelling, diffusion or count of equivalent paths. Where two fragments meet, a constant is per site, and is to be multiplied by both coverages. The adsorbate's atoms vibrate harmonically on a rigid slab, with imaginary modes and those under 50 cm⁻¹ raised to that, which understates the entropy of what is loosely bound.", "°C": [200, 300, 400], "forward": {"rev-vdW-DF2_zero_point_change_to_the_top_eV": -0.06, "rev-vdW-DF2_prefactor_over_the_top_at_300_°C_per_s": "7.9e+12", "log10_rate_constant_per_s": {"rev-vdW-DF2": [-0.3, 2.1, 3.7], "r²SCAN+rVV10": [-4.1, -1.1, 1.0], "optB88-vdW": [0.4, 2.6, 4.2], "RPBE": [0.4, 2.6, 4.2], "range": [4.5, 3.7, 3.2], "range_without_RPBE": [4.5, 3.7, 3.2]}}, "backward": {"rev-vdW-DF2_zero_point_change_to_the_top_eV": -0.04, "rev-vdW-DF2_prefactor_over_the_top_at_300_°C_per_s": "8.3e+12", "log10_rate_constant_per_s": {"rev-vdW-DF2": [2.5, 4.3, 5.6], "r²SCAN+rVV10": [1.6, 3.6, 5.1], "optB88-vdW": [2.3, 4.1, 5.5], "RPBE": [5.0, 6.4, 7.4], "range": [3.4, 2.8, 2.3], "range_without_RPBE": [0.9, 0.7, 0.5]}}}, "in_rev-vdW-DF2": {"apart": {"Al(dmap)*": "Al to 3 Al and 2 Cu; O to 1 Al", "Al*": "Al to 3 Al and 2 Cu", "dmap*": "O to 2 Al; N to 1 Al"}, "along_the_path": {"before": {"eV_against_the_top_on_the_structures_mesh": -0.61, "parting_Al1–N12_Å": 2.12, "bonded": "Al to 3 Al and 2 Cu; O to 1 Al"}, "top": {"eV_against_the_top_on_the_structures_mesh": 0.0, "parting_Al1–N12_Å": 2.54, "bonded": "Al to 3 Al and 2 Cu; O to 2 Al"}, "after": {"eV_against_the_top_on_the_structures_mesh": -0.3, "parting_Al1–N12_Å": 3.85, "bonded": "Al to 3 Al and 2 Cu; O to 2 Al"}}, "at_the_top": {"bonds_to_the_slab_Å": {"Al1–Al(s)": [2.57, 2.59, 2.8], "Al1–Cu(s)": [2.68, 2.79], "O8–Al(s)": [1.9, 2.06]}, "own_bonds_Å": {"C2–C6": 1.53, "C6–O8": 1.44, "C6–C9": 1.54, "C9–N12": 1.5, "N12–C13": 1.47, "N12–C17": 1.47}, "bader_charge_e": -0.64, "bader_charges_e": {"Al1": 0.32, "C2": 0.02, "C6": 0.49, "O8": -1.42, "C9": 0.28, "N12": -1.0, "C13": 0.29, "C17": 0.3}, "work_function_eV": {"clean": 4.09, "with_it": 3.12}, "d_band_centre_of_the_bonded_atoms_when_clean_eV": -3.59, "largest_move_of_a_slab_atom_Å": 0.51, "wavenumbers_cm-1": "26i 42 57 102 120 130 149 173 202 231 236 249 263 289 298 327 372 414 459 483 553 798 841 890 910 981 1017 1042 1070 1078 1098 1145 1170 1217 1273 1282 1336 1354 1370 1389 1402 1420 1429 1432 1436 1442 1446 1455 2852 2866 2873 2917 2930 2938 2971 2989 3000 3013 3020 3021", "structure_Å": "Al1 0.00 0.00 1.43; C2 5.05 -2.23 3.56; H3 6.06 -1.99 3.18; H4 5.02 -2.03 4.64; H5 4.87 -3.31 3.40; C6 4.01 -1.41 2.81; H7 4.20 -0.34 3.01; O8 4.21 -1.61 1.39; C9 2.59 -1.79 3.29; H10 2.70 -2.17 4.32; H11 2.23 -2.63 2.67; N12 1.51 -0.76 3.33; C13 0.41 -1.34 4.13; H14 -0.43 -0.63 4.17; H15 0.06 -2.27 3.65; H16 0.74 -1.56 5.16; C17 1.96 0.50 3.93; H18 1.09 1.15 4.10; H19 2.46 0.33 4.91; H20 2.64 1.03 3.25; Cu(s) -0.37 0.03 -1.34; Al(s) 0.82 2.11 0.20; Cu(s) -1.41 -1.82 0.06; Al(s) -2.46 0.47 0.19; Al(s) 1.07 -1.77 -0.13; Al(s) 4.33 -0.22 0.09; Al(s) 4.51 -3.32 0.27"}}, "run_times": ["a search for a fragment's poses with the learned potential PET-MAD (135 atoms): 1,042 s on 16 vCPUs (AMD EPYC).", "a search for a step's saddles with the learned potential PET-MAD (135 atoms): 3,330 s on 16 vCPUs (AMD EPYC).", "rev-vdW-DF2 search for a saddle and its ends in our DFT code, with the learned potential PET-MAD choosing the steps, 2 runs (135 atoms): 962 to 1,859 s each on 16 vCPUs (AMD EPYC, Intel Xeon).", "rev-vdW-DF2 relaxation of a slab in our DFT code (115 atoms): 109 s on 16 vCPUs (Intel Xeon).", "rev-vdW-DF2 single point on a slab in our DFT code, with a search for lower electronic states, 3 runs (115 to 135 atoms): 36 to 589 s each on 16 vCPUs (AMD EPYC).", "r²SCAN+rVV10 single point on a slab in our DFT code, with a search for lower electronic states, 2 runs (115 to 135 atoms): 228 to 354 s each on 16 vCPUs (AMD EPYC, Intel Xeon).", "optB88-vdW single point on a slab in our DFT code, with a search for lower electronic states, 2 runs (115 to 135 atoms): 135 to 225 s each on 16 vCPUs (Intel Xeon).", "RPBE single point on a slab in our DFT code, with a search for lower electronic states, 2 runs (115 to 135 atoms): 61 to 85 s each on 16 vCPUs (AMD EPYC).", "searches for saddles and their ends with a learned potential, and not DFT (135 atoms): 15 s on one shared H100.", "rev-vdW-DF2 force constants of an adsorbate by finite differences in our DFT code, 4 runs (135 atoms): 692 to 1,040 s each on 16 vCPUs (AMD EPYC, Intel Xeon)."]}